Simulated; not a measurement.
{"subject": "A step of wet etching: the Si–O bond of Si(OH)₂–O in the ring Si(OH)₂O(SiH₂O), attacked in water by OH⁻ with N(CH₃)₄⁺, with 3 further water molecules", "context": "The cluster is a free molecule that stands for one site of strained SiO₂, with no lattice to hold it. The etchant is met in concentrated TMAH. Clusters and etchants are crossed systematically, so this needn't be a workable etch, and one step's rate isn't a film's etch rate.", "cluster_smiles": "O[Si:1]1(O)O[SiH2][O:2]1", "etchant_smiles": "[OH-:3].C[N+](C)(C)C", "numbered_atoms": "1 is the centre, 2 leaves it, and 3 or an atom like it attacks. Protons on N, O, S and halogens are free to move, so the names are of the starting forms.", "total_charge": 0, "method": {"search": "A learned potential (OrbMol-v2), with a correction for the solvent that we fitted to DFT, searched at random for the complexes, intermediates and saddles, with protons passing directly or by way of the other molecules. It kept only paths on which the named etchant breaks the named bond, though a water may bind the centre too, and which leave the cluster's other bonds whole. So an attack by another of the molecules, on another bond or on a capping group may be faster. Most of that search ran on a quicker network that we taught to copy the potential, which then refined the lowest. All structures are closed shells, so no path by way of radicals, or of the solid's own electrons and holes, was searched.", "structures_and_vibrations": "B3LYP-D4 in PySCF, in a C-PCM continuum of water with SMD's radii (but at least 2 Å for metals), then converged the lowest candidates, followed each saddle downhill to both its ends by relaxations in short steps, and gave the vibrations, by differences of its forces. Its basis is def2-SVP on H to F, and def2-TZVP on heavier atoms without the main groups' f functions, with diffuse functions on N, chalcogens and halogens. Every structure, vibration and energy here is from DFT or beyond. ", "energies": "Final energies are single points by PySCF, in the def2-TZVPD basis with density fitting, in SMD's continuum of water at 25 °C, with SMD18's radii for Br and I and at least 2 Å for each metal. Elements past Kr have def2's scalar-relativistic core potentials, and there is no other relativity, no spin–orbit coupling and no counterpoise correction. The second continuum is C-PCM, with 1.2 times the van der Waals radii (1.32 Å for H, and at least 2.4 Å for metals) and no surface tensions. The values in a vacuum are on the same structures. There most ions with two or more negative charges don't bind their last electrons, which only the basis holds in. CCSD(T) is a composite estimate of its basis limit in a vacuum, with ωB97M-V's solvation energy added: Hartree–Fock in quadruple zeta, MP2's correlation extrapolated from triple and quadruple zeta (both by PySCF), and Psi4's DLPNO-CCSD(T) less its local MP2 in triple zeta, with its normal cut-offs, but for a tight one on pairs and looser ones on triples. The bases are jun-cc-pV(n+d)Z for H, B to F and Al to Cl, cc-pwCVnZ for the d block, and aug-cc-pwCVnZ less its highest diffuse shell for the heavier p block, with core potentials from Cu on. The d block's outer cores and the heavier p block's d shells are correlated, and other cores are frozen. On 14 small reactions of ours, the local approximation was 0.014 eV (0.6% of their mean size) from canonical CCSD(T) on average, and at most 0.04 eV (3%), and bound every complex a little too weakly.", "charges_and_bond_orders": "Charges, Wiberg's bond orders (both in intrinsic atomic orbitals) and frontier levels are ωB97M-V's in SMD. Atoms are numbered by their lines in that point's own structure, and angles are in degrees.", "free_energies": "A free energy adds to each method's energy the zero-point and thermal terms of a rigid rotor and harmonic oscillator, with Grimme's free-rotor entropy for soft modes, at 1 mol/L. Each state is the lowest arrangement that was found for it, with no symmetry number or entropy of conformers, so values are for one bond. Changes of conformer and of hydrogen bonds, the moves of protons away from an intermediate's centre or within the reactants' and products' complexes, and a metal's uptake of water are all taken to be fast.", "barriers_and_rates": "The barrier is the largest rise in free energy along the path, from the separate reactants, their complex, or any intermediate that is reached before that rise's top. B3LYP-D4, with estimated thermal terms, judges which minima off the path are so reached. But where such a minimum seemed deep enough to raise the barrier, and its way in lay within about 30 kJ/mol of that top, ωB97M-V at 25 °C settles it for all methods. Every method's barrier is along the path that is lowest by ωB97M-V, which needn't be its own lowest. Rates are Eyring's, with no tunnelling or recrossing. The continuum is that of pure water at 25 °C at every temperature, which is a rough stand-in for a hot or concentrated bath, and its own entropy is counted in the energy. Bringing molecules together costs a gas's entropy here, so a barrier from the separate reactants probably grows too fast with temperature, by roughly 15 kJ/mol in 100 K, and these rates give no reliable activation energy."}, "known_errors": "These calculations missed their check against measurements, in every method. On 31 measured rates of molecules in water, ωB97M-V's barriers are 13 kJ/mol (17%) off on average, which is over a hundredfold in rate. It orders 49 of 53 clearly different pairs of molecules' rates rightly, but its differences are about as far off as the measured ones are large. Against 19 etch rates of Si, Ge and their compounds, each taken as one site's barrier, it's 27 kJ/mol (30%) off, and orders only 16 of 21 clear pairs rightly, so it doesn't predict selectivities. Its 22 activation energies are 30 kJ/mol (51%) too low on average. No molecule tested an oxidation, fluoride's attack on Si, or any bond of Si or Ge but Si–O, and nothing tested HfO₂, ZrO₂, a low-k film or any III–V compound but AlN. For Si–O bonds, ωB97M-V's barriers are 13 kJ/mol (19%) too high on average for four methylsiloxanes with H₃O⁺ and OH⁻, but 30 (30%) too low against six etch rates of silica. Water's own path also runs in such a bath, so a barrier above water's doesn't mean that this etchant slows the step. In our own tests, three new searches in place of the one, with an earlier and less thorough way of following them up, moved 102 barriers by 4 kJ/mol (6%) on average, 13 of them by over 10, and by at most 26. Converging and vibrating the structures again in a triple-zeta basis on every atom moved 21 smaller cases' barriers by 1.2 kJ/mol (1.4%) on average, and by at most 4. The forces leave out the grid's response. Adding it, on a finer grid, moved 34 structures' free energies by 0.3 kJ/mol on average (0.4% of a typical barrier), and by at most 3.", "separate_reactants": {"about": "The zero of every level is the cluster alone at 1 mol/L, and the etchant together with its waters at 1 mol/L, each in the continuum. That leaves out the coming together of C₄H₁₂N⁺ and OH⁻ from a dilute bath, whose free energy is +6 kJ/mol by ωB97M-V at 1 mol/L, from three waters round each.", "cluster": {"centre": "Si2", "centre's_charge": 1.96, "centre's_neighbours": [{"atoms": "Si2–O6", "group": "O(Si), which leaves", "length_ang": 1.675, "bond_order": 0.67, "charge": -1.05, "hydrogen_bonds_accepted": 0}, {"atoms": "Si2–O1", "group": "OH", "length_ang": 1.617, "bond_order": 0.8, "charge": -0.89, "hydrogen_bonds_accepted": 0, "angle_from_the_leaving_atom": 117}, {"atoms": "Si2–O3", "group": "OH", "length_ang": 1.615, "bond_order": 0.79, "charge": -0.9, "hydrogen_bonds_accepted": 0, "angle_from_the_leaving_atom": 112}, {"atoms": "Si2–O4", "group": "O(Si)", "length_ang": 1.676, "bond_order": 0.67, "charge": -1.05, "hydrogen_bonds_accepted": 0, "angle_from_the_leaving_atom": 89}], "highest_filled_eV": -11.445, "lowest_empty_eV": 0.662}, "etchant_with_its_waters": {"molecules": "C₄H₁₂N⁺ + OH⁻ + 3 H₂O", "highest_filled_eV": -9.823}}, "mechanism": "associative: the centre takes a new group, and the bond breaks afterwards", "lowest_path_found": [{"point": "the reactants' complex", "molecules": "Si₂H₃O₄⁻ + C₄H₁₂N⁺ + 4 H₂O", "free_energy_at_25_C_kJ_per_mol": {"ωB97M-V": -35.3, "PBE0-D3(BJ)": -36.6, "r²SCAN-D4": -37.5, "LC-ωPBE-D3(BJ)": -31.2, "ωB97M-V in C-PCM": -42.6}, "energy_without_thermal_terms_by_ωB97M-V_kJ_per_mol": -107.8, "centre": "Si2", "centre's_charge": 1.85, "centre's_neighbours": [{"atoms": "Si2–O6", "group": "O(Si), which leaves", "length_ang": 1.721, "bond_order": 0.59, "charge": -1.04, "hydrogen_bonds_accepted": 1}, {"atoms": "Si2–O1", "group": "O", "length_ang": 1.568, "bond_order": 1.04, "charge": -1.06, "hydrogen_bonds_accepted": 2, "angle_from_the_leaving_atom": 116}, {"atoms": "Si2–O3", "group": "OH", "length_ang": 1.63, "bond_order": 0.77, "charge": -0.93, "hydrogen_bonds_accepted": 0, "angle_from_the_leaving_atom": 109}, {"atoms": "Si2–O4", "group": "O(Si)", "length_ang": 1.709, "bond_order": 0.62, "charge": -1.06, "hydrogen_bonds_accepted": 0, "angle_from_the_leaving_atom": 87}]}, {"point": "saddle 1", "what": "Between the two ends of its descents, Si2–O7 forms, H16 moves from O14 to O1 and H20 moves from O7 to O14.", "unstable_mode_per_cm": "904i", "that_mode_mostly_changes": ["O14–H16", "O1–H16"], "free_energy_at_25_C_kJ_per_mol": {"ωB97M-V": 2.0, "PBE0-D3(BJ)": 0.2, "r²SCAN-D4": -7.5, "LC-ωPBE-D3(BJ)": 0.7, "ωB97M-V in C-PCM": -2.1}, "energy_without_thermal_terms_by_ωB97M-V_kJ_per_mol": -61.5, "centre": "Si2", "centre's_charge": 1.83, "centre's_neighbours": [{"atoms": "Si2–O6", "group": "O(Si), which leaves", "length_ang": 1.827, "bond_order": 0.51, "charge": -1.07, "hydrogen_bonds_accepted": 0}, {"atoms": "Si2–O1", "group": "OH", "length_ang": 1.623, "bond_order": 0.82, "charge": -0.98, "hydrogen_bonds_accepted": 1, "angle_from_the_leaving_atom": 98}, {"atoms": "Si2–O3", "group": "OH", "length_ang": 1.669, "bond_order": 0.71, "charge": -0.92, "hydrogen_bonds_accepted": 0, "angle_from_the_leaving_atom": 95}, {"atoms": "Si2–O4", "group": "O(Si)", "length_ang": 1.732, "bond_order": 0.6, "charge": -1.03, "hydrogen_bonds_accepted": 1, "angle_from_the_leaving_atom": 82}, {"atoms": "Si2–O7", "group": "OH₂", "length_ang": 1.918, "bond_order": 0.4, "charge": -0.73, "hydrogen_bonds_accepted": 0, "angle_from_the_leaving_atom": 169}], "other_changing_bonds": [{"atoms": "O1–H16", "length_ang": 1.181, "bond_order": 0.45}, {"atoms": "O7–H20", "length_ang": 1.043, "bond_order": 0.62}, {"atoms": "O14–H16", "length_ang": 1.246, "bond_order": 0.4}, {"atoms": "O14–H20", "length_ang": 1.502, "bond_order": 0.22}]}, {"point": "intermediate 1", "what": "an adduct", "molecules": "Si₂H₅O₅⁻ + C₄H₁₂N⁺ + 3 H₂O", "free_energy_at_25_C_kJ_per_mol": {"ωB97M-V": -59.0, "PBE0-D3(BJ)": -53.2, "r²SCAN-D4": -55.7, "LC-ωPBE-D3(BJ)": -53.9, "ωB97M-V in C-PCM": -70.8}, "energy_without_thermal_terms_by_ωB97M-V_kJ_per_mol": -137.3, "centre": "Si2", "centre's_charge": 1.85, "centre's_neighbours": [{"atoms": "Si2–O6", "group": "O(Si), which leaves", "length_ang": 1.92, "bond_order": 0.44, "charge": -1.09, "hydrogen_bonds_accepted": 0}, {"atoms": "Si2–O1", "group": "OH", "length_ang": 1.675, "bond_order": 0.71, "charge": -0.92, "hydrogen_bonds_accepted": 0, "angle_from_the_leaving_atom": 90}, {"atoms": "Si2–O3", "group": "OH", "length_ang": 1.683, "bond_order": 0.68, "charge": -0.89, "hydrogen_bonds_accepted": 1, "angle_from_the_leaving_atom": 90}, {"atoms": "Si2–O4", "group": "O(Si)", "length_ang": 1.723, "bond_order": 0.61, "charge": -1.02, "hydrogen_bonds_accepted": 1, "angle_from_the_leaving_atom": 80}, {"atoms": "Si2–O7", "group": "OH", "length_ang": 1.717, "bond_order": 0.6, "charge": -0.89, "hydrogen_bonds_accepted": 1, "angle_from_the_leaving_atom": 172}]}, {"point": "saddle 2", "what": "Between the two ends of its descents, Si2–O6 breaks.", "unstable_mode_per_cm": "159i", "that_mode_mostly_changes": ["Si2–O6"], "free_energy_at_25_C_kJ_per_mol": {"ωB97M-V": -50.7, "PBE0-D3(BJ)": -44.6, "r²SCAN-D4": -48.8, "LC-ωPBE-D3(BJ)": -45.1, "ωB97M-V in C-PCM": -61.1}, "energy_without_thermal_terms_by_ωB97M-V_kJ_per_mol": -127.0, "centre": "Si2", "centre's_charge": 1.85, "centre's_neighbours": [{"atoms": "Si2–O6", "group": "O(Si), which leaves", "length_ang": 2.127, "bond_order": 0.31, "charge": -1.06, "hydrogen_bonds_accepted": 1}, {"atoms": "Si2–O1", "group": "OH", "length_ang": 1.666, "bond_order": 0.72, "charge": -0.91, "hydrogen_bonds_accepted": 0, "angle_from_the_leaving_atom": 85}, {"atoms": "Si2–O3", "group": "OH", "length_ang": 1.662, "bond_order": 0.72, "charge": -0.9, "hydrogen_bonds_accepted": 1, "angle_from_the_leaving_atom": 88}, {"atoms": "Si2–O4", "group": "O(Si)", "length_ang": 1.682, "bond_order": 0.67, "charge": -1.04, "hydrogen_bonds_accepted": 0, "angle_from_the_leaving_atom": 77}, {"atoms": "Si2–O7", "group": "OH", "length_ang": 1.71, "bond_order": 0.62, "charge": -0.89, "hydrogen_bonds_accepted": 1, "angle_from_the_leaving_atom": 171}]}, {"point": "the products' complex", "molecules": "Si₂H₅O₅⁻ + C₄H₁₂N⁺ + 3 H₂O", "free_energy_at_25_C_kJ_per_mol": {"ωB97M-V": -124.3, "PBE0-D3(BJ)": -126.0, "r²SCAN-D4": -130.3, "LC-ωPBE-D3(BJ)": -123.1, "ωB97M-V in C-PCM": -137.3}, "energy_without_thermal_terms_by_ωB97M-V_kJ_per_mol": -191.1, "centre": "Si2", "centre's_charge": 1.92, "centre's_neighbours": [{"atoms": "Si2–O6", "group": "O(Si), which leaves", "length_ang": 3.561, "bond_order": 0, "charge": -1.04, "hydrogen_bonds_accepted": 3}, {"atoms": "Si2–O1", "group": "OH", "length_ang": 1.638, "bond_order": 0.75, "charge": -0.92, "hydrogen_bonds_accepted": 0}, {"atoms": "Si2–O3", "group": "OH", "length_ang": 1.636, "bond_order": 0.76, "charge": -0.94, "hydrogen_bonds_accepted": 0}, {"atoms": "Si2–O4", "group": "O(Si)", "length_ang": 1.632, "bond_order": 0.72, "charge": -1.03, "hydrogen_bonds_accepted": 0}, {"atoms": "Si2–O13", "group": "OH", "length_ang": 1.631, "bond_order": 0.76, "charge": -0.94, "hydrogen_bonds_accepted": 0}], "imaginary_modes_counted_as_real_per_cm": ["12i"]}], "barrier": {"at_25_C_kJ_per_mol": {"ωB97M-V": 37.3, "PBE0-D3(BJ)": 36.8, "r²SCAN-D4": 30.0, "LC-ωPBE-D3(BJ)": 31.9, "ωB97M-V in C-PCM": 40.5}, "range_over_the_methods_kJ_per_mol": 10.5, "that_range_as_percent_of_ωB97M-V's_barrier": 28, "by_ωB97M-V_it_runs": "from the reactants' complex to saddle 1", "its_parts_by_ωB97M-V_kJ_per_mol": {"energy_in_a_vacuum": 70.9, "the_continuum": -24.7, "zero_point_energy": -11.7, "thermal_enthalpy": -2.8, "minus_T_times_entropy": 5.6}, "the_same_rise_by_the_structures'_B3LYP-D4_kJ_per_mol": 46.6}, "rates": [{"celsius": 25, "barrier_by_ωB97M-V_kJ_per_mol": 37.3, "log10_of_the_rate_per_second_with_1_mol_per_L_of_etchant_with_its_parts_together": {"ωB97M-V": 6.3, "PBE0-D3(BJ)": 6.3, "r²SCAN-D4": 7.5, "LC-ωPBE-D3(BJ)": 7.2, "ωB97M-V in C-PCM": 5.7}}, {"celsius": 80, "barrier_by_ωB97M-V_kJ_per_mol": 38.1, "log10_of_the_rate_per_second_with_1_mol_per_L_of_etchant_with_its_parts_together": {"ωB97M-V": 7.2, "PBE0-D3(BJ)": 7.3, "r²SCAN-D4": 8.3, "LC-ωPBE-D3(BJ)": 8.0, "ωB97M-V in C-PCM": 6.8}}], "net_reaction": {"about": "That bond's reaction with the neutral reagent, between separate molecules in the continuum with no explicit water, each at 1 mol/L but for water, which is pure. Against eight measured equilibria, ωB97M-V's net reactions are 28 kJ/mol (109%) too favourable for the four in which HF replaces a borate's OH, and 6 (47%) off on average for the rest.", "smiles": "O + O[Si]1(O)O[SiH2]O1 >> O[SiH2]O[Si](O)(O)O", "free_energy_at_25_C_kJ_per_mol": {"ωB97M-V": -83.4, "PBE0-D3(BJ)": -82.4, "r²SCAN-D4": -86.9, "LC-ωPBE-D3(BJ)": -82.0, "CCSD(T)": -84.0, "ωB97M-V in C-PCM": -86.4}, "energy_without_thermal_terms_by_ωB97M-V_kJ_per_mol": -110.1}, "other_saddles_or_held_points": {"about": "These are the structures' own B3LYP-D4 energies, with no thermal terms, above the reactants' complex. None is on the paths above.", "list": [{"between": ["the reactants' complex", "an adduct"], "is_a_saddle": true, "energy_kJ_per_mol": 43.6, "changing_bonds_ang": ["Si–O 2.34"]}, {"between": ["intermediate 1", "an adduct"], "is_a_saddle": true, "energy_kJ_per_mol": 47.4, "changing_bonds_ang": ["O–H 1.06", "O–H 1.25", "O–H 1.44", "O–H 1.18"]}, {"between": ["an adduct", "an adduct"], "is_a_saddle": true, "energy_kJ_per_mol": 50.6, "changing_bonds_ang": ["O–H 1.24", "O–H 1.18"]}, {"between": ["the products' complex", "an adduct"], "is_a_saddle": true, "energy_kJ_per_mol": 52.5, "changing_bonds_ang": ["O–H 1.55", "Si–O 2.19", "O–H 1.03", "O–H 1.02", "O–H 1.51"]}, {"between": ["the reactants' complex", "an adduct"], "is_a_saddle": true, "energy_kJ_per_mol": 53.6, "changing_bonds_ang": ["O–H 1.22", "Si–O 2.04", "O–H 1.20"]}]}, "starts_in_the_search": 8500, "series": ["Si(OH)₂ in a ring of O and SiH₂, in which what changes is the ring's size", "Si(OH)₂–O in the ring Si(OH)₂O(SiH₂O) with each etchant"], "structures_ang": {"the separate cluster": ["O -1.271 0.825 1.403", "Si -0.154 -0.084 0.666", "O 0.462 -1.103 1.757", "O 0.996 0.753 -0.220", "Si 0.536 -0.027 -1.648", "O -0.622 -0.862 -0.741", "H -1.728 1.535 0.924", "H 0.247 -1.018 2.699", "H -0.051 0.883 -2.644", "H 1.585 -0.902 -2.197"], "the reactants' complex": ["O 0.277 -0.177 2.534", "Si -1.091 -0.840 2.149", "O -2.258 0.168 1.620", "O -1.800 -1.895 3.291", "Si -1.700 -3.201 2.252", "O -1.000 -2.202 1.102", "O 2.655 -1.031 1.778", "C 1.015 0.825 -0.923", "N 0.197 0.637 -2.165", "C 0.965 -0.198 -3.146", "C -1.086 -0.056 -1.819", "C -0.106 1.974 -2.772", "O 1.495 -2.804 -0.052", "O -1.586 2.719 1.057", "O 0.764 2.396 2.365", "H 1.754 -0.725 2.101", "H -2.026 1.113 1.413", "H -0.799 -4.270 2.723", "H -3.014 -3.735 1.845", "H 3.068 -1.457 2.543", "H 1.226 -0.160 -0.494", "H 0.440 1.433 -0.217", "H 1.948 1.333 -1.194", "H 1.177 -1.169 -2.683", "H 1.900 0.322 -3.388", "H 0.354 -0.327 -4.047", "H -1.634 0.565 -1.102", "H -1.669 -0.188 -2.737", "H -0.847 -1.028 -1.373", "H -0.665 2.568 -2.040", "H -0.705 1.818 -3.677", "H 0.842 2.466 -3.020", "H 2.021 -2.230 0.550", "H 0.578 -2.639 0.249", "H -0.705 2.737 1.516", "H -2.136 3.360 1.532", "H 1.538 2.495 1.791", "H 0.611 1.402 2.434"], "saddle 1": ["O 1.245 -1.482 -1.113", "Si 1.495 -2.032 0.393", "O 2.788 -3.042 0.699", "O 0.540 -1.500 1.736", "Si -0.540 -2.777 1.666", "O 0.258 -3.375 0.365", "O 2.680 -0.570 0.764", "C -2.471 2.726 -0.160", "N -1.374 1.754 -0.470", "C -1.865 0.356 -0.245", "C -0.203 2.020 0.427", "C -0.955 1.910 -1.901", "O -0.780 -2.266 -2.664", "O 2.538 0.523 -1.486", "O 1.694 0.524 3.072", "H 1.848 -0.512 -1.417", "H 2.538 -3.977 0.664", "H -1.929 -2.340 1.411", "H -0.494 -3.623 2.880", "H 2.755 0.036 -0.081", "H -3.318 2.518 -0.824", "H -2.093 3.742 -0.328", "H -2.766 2.596 0.888", "H -1.053 -0.336 -0.492", "H -2.728 0.180 -0.898", "H -2.152 0.253 0.807", "H 0.588 1.301 0.192", "H -0.528 1.901 1.467", "H 0.146 3.044 0.249", "H -1.823 1.709 -2.540", "H -0.599 2.936 -2.049", "H -0.152 1.194 -2.108", "H 2.449 -0.017 1.551", "H -0.033 -1.998 -2.059", "H -1.299 -2.896 -2.143", "H 3.320 0.322 -2.019", "H 1.223 1.366 2.981", "H 1.051 -0.167 2.784"], "intermediate 1": ["O 1.503 -2.508 0.407", "Si -0.156 -2.346 0.255", "O -1.009 -3.662 -0.357", "O -1.032 -1.033 0.949", "Si -1.192 -1.676 2.487", "O -0.386 -3.016 2.039", "O -0.054 -1.539 -1.257", "C 0.626 2.065 -1.129", "N 1.626 2.039 -0.012", "C 0.919 1.798 1.288", "C 2.346 3.352 0.046", "C 2.613 0.936 -0.253", "O -2.589 1.013 0.028", "O -3.344 -2.908 -1.768", "O -2.234 -0.379 -2.396", "H 1.756 -2.932 1.240", "H -1.234 -4.308 0.329", "H -2.614 -1.868 2.859", "H -0.527 -0.834 3.509", "H -2.555 -3.230 -1.281", "H 0.121 1.094 -1.166", "H -0.097 2.865 -0.930", "H 1.159 2.255 -2.067", "H 1.666 1.776 2.090", "H 0.206 2.614 1.451", "H 0.392 0.840 1.224", "H 3.070 3.316 0.868", "H 2.860 3.510 -0.910", "H 1.609 4.145 0.219", "H 3.115 1.122 -1.210", "H 2.070 -0.015 -0.283", "H 3.340 0.936 0.567", "H -3.452 0.862 0.440", "H -2.011 0.292 0.381", "H -3.083 -2.001 -2.041", "H 0.484 -2.000 -1.916", "H -1.403 -0.786 -2.042", "H -2.509 0.209 -1.660"], "saddle 2": ["O 1.410 -2.694 -0.130", "Si -0.158 -2.134 -0.171", "O -1.339 -3.227 -0.584", "O -0.557 -0.754 0.703", "Si -0.634 -1.348 2.264", "O -0.265 -2.860 1.826", "O -0.127 -1.318 -1.674", "C 1.351 1.931 -1.426", "N 1.354 2.511 -0.044", "C -0.059 2.682 0.430", "C 2.042 3.842 -0.061", "C 2.082 1.583 0.883", "O -1.903 -4.876 1.631", "O -3.680 -1.791 -1.363", "O -2.120 0.503 -2.038", "H 1.916 -2.468 -0.925", "H -1.591 -3.893 0.092", "H -1.988 -1.151 2.840", "H 0.356 -0.666 3.135", "H -2.918 -2.351 -1.103", "H 0.858 0.953 -1.394", "H 0.805 2.614 -2.088", "H 2.390 1.825 -1.760", "H -0.037 3.110 1.439", "H -0.577 3.358 -0.261", "H -0.539 1.698 0.442", "H 2.034 4.251 0.956", "H 3.072 3.697 -0.407", "H 1.499 4.506 -0.744", "H 3.113 1.473 0.525", "H 1.567 0.617 0.877", "H 2.071 2.017 1.889", "H -1.243 -4.162 1.881", "H -1.399 -5.704 1.630", "H -3.262 -0.935 -1.599", "H -0.118 -1.891 -2.453", "H -1.343 -0.096 -1.899", "H -2.064 1.148 -1.317"], "the products' complex": ["O 0.697 3.026 -1.412", "Si 1.529 1.798 -0.716", "O 3.086 2.270 -0.545", "O 0.895 1.425 0.740", "Si 1.149 0.437 2.058", "O 2.254 -0.680 1.735", "O 2.721 -2.866 3.179", "C -2.554 0.928 0.219", "N -2.650 -0.132 -0.837", "C -4.054 -0.650 -0.899", "C -2.273 0.452 -2.166", "C -1.716 -1.257 -0.504", "O 1.347 0.560 -1.761", "O 1.965 -1.803 -0.638", "O 4.485 0.408 0.827", "H 0.762 3.908 -1.019", "H 3.683 1.651 -0.042", "H 1.559 1.339 3.172", "H -0.181 -0.140 2.390", "H 2.539 -2.044 2.638", "H -2.846 0.487 1.179", "H -1.518 1.281 0.265", "H -3.231 1.747 -0.049", "H -4.724 0.184 -1.138", "H -4.310 -1.078 0.078", "H -4.108 -1.419 -1.679", "H -1.243 0.818 -2.104", "H -2.352 -0.335 -2.926", "H -2.962 1.274 -2.392", "H -0.694 -0.866 -0.482", "H -1.812 -2.029 -1.276", "H -1.993 -1.659 0.478", "H 1.543 -0.354 -1.417", "H 3.691 -0.052 1.241", "H 2.064 -1.451 0.300", "H 1.207 -2.405 -0.607", "H 3.036 -3.518 2.537", "H 5.007 0.743 1.571"]}, "run_times": ["search by a learned potential (OrbMol-v2) plus a model of solvation (38 atoms): 1,186 s on 32 vCPUs (Intel Xeon).", "convergence of saddles, with the descents to their ends, by B3LYP-D4 in C-PCM water, in PySCF, 8 runs (38 atoms): 657 to 2,337 s each on 16 vCPUs (AMD EPYC, Intel Xeon).", "relaxation of the lowest candidates by B3LYP-D4 in C-PCM water, in PySCF, 3 runs (38 atoms): 921 to 1,155 s each on 16 vCPUs (AMD EPYC, Intel Xeon).", "vibrations by B3LYP-D4 in C-PCM water, in PySCF, 5 runs (38 atoms): 1,291 to 1,875 s each on 32 vCPUs (AMD EPYC).", "def2-TZVPD single points in PySCF, in four functionals in SMD water, and in ωB97M-V also in C-PCM and a vacuum, 11 runs (38 atoms): 1,186 to 1,777 s each on 8 vCPUs (AMD EPYC, Intel Xeon).", "search by a learned potential (OrbMol-v2) plus a model of solvation, 2 runs (3 to 10 atoms): 10 to 257 s each on 4 vCPUs (AMD EPYC).", "relaxation of the lowest candidates by B3LYP-D4 in C-PCM water, in PySCF, 3 runs (3 to 13 atoms): 17 to 208 s each on 4 vCPUs (AMD EPYC).", "vibrations by B3LYP-D4 in C-PCM water, in PySCF, 2 runs (3 to 10 atoms): 7 to 116 s each on 4 vCPUs (AMD EPYC).", "search by a learned potential (OrbMol-v2) plus a model of solvation, 2 runs (13 to 28 atoms): 111 to 2,044 s each on 16 vCPUs (AMD EPYC).", "relaxation of the lowest candidates by B3LYP-D4 in C-PCM water, in PySCF (28 atoms): 419 s on 8 vCPUs (AMD EPYC).", "vibrations by B3LYP-D4 in C-PCM water, in PySCF, 2 runs (13 to 28 atoms): 92 to 659 s each on 16 vCPUs (AMD EPYC).", "def2-TZVPD single points in PySCF, in four functionals in SMD water, and in ωB97M-V also in C-PCM and a vacuum, 4 runs (3 to 28 atoms): 18 to 758 s each on 4 vCPUs (AMD EPYC)."]}